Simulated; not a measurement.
{"formula": "RbKSrH4", "space_group": "I4mm", "property": "relaxed structure and formation energy", "method": {"name": "r²SCAN+rVV10", "program": "dft", "known_error": "On layered crystals in our tests, it missed measured formation enthalpies by 0.08 eV per atom and volumes by 1.9% on average. Its competing phases and elements may have used any of our builds. Put on one zero, their energies agreed within 0.13 meV per atom in nine of ten, but about one magnetic run in fifty ended in another state."}, "notes": ["A learned potential took the relaxation's first steps, and DFT finished it. No distortion of lower symmetry was looked for, except any that an order of spins or orbitals brings, so the crystal may be unstable against one.", "The hull is built from a list of measured and predicted phases of these elements, in the same method. Most of those were relaxed by a learned potential and then loosely by DFT, which in a few left the potential's cell as it was.", "The formation energy leaves out zero-point energy, which matters with so much hydrogen.", "A label such as H1 counts that element's sites, in the structure's order.", "The formation energy is relative to bcc Rb, bcc K, fcc Sr (ferromagnetic in r²SCAN+rVV10, unlike the real metal; the moments lower that metal by about 8 meV per Sr atom) and H₂ molecules.", "Our list of phases has no other structure of this formula, so none was compared.", "The gap in r²SCAN+rVV10 is typically 20 to 30% too narrow, by our tests."], "structure": {"cell": {"a": 4.688, "c": 14.679}, "sites": [["Rb", "2a", 0, 0, 0], ["K", "2a", 0, 0, 0.298], ["Sr", "2a", 0, 0, 0.6489], ["H", "2a", 0, 0, 0.4804], ["H", "2a", 0, 0, 0.8143], ["H", "4b", 0, 0.5, 0.1519]], "relaxed_in": "r²SCAN+rVV10", "before_relaxation": {"source": "a calculated one from the Alexandria database", "space_group": "I4mm", "cell": {"a": 4.707, "c": 14.683}, "sites": [["Rb", "2a", 0, 0, 0], ["K", "2a", 0, 0, 0.3002], ["Sr", "2a", 0, 0, 0.6508], ["H", "2a", 0, 0, 0.482], ["H", "2a", 0, 0, 0.8158], ["H", "4b", 0, 0.5, 0.1543]]}}, "values": {"formation_energy_eV_per_atom": -0.385, "energy_above_hull_meV_per_atom": 78, "cohesive_energy_eV_per_atom": 2.25, "band_gap_eV": 3.42, "gap_is_direct": false, "least_direct_gap_eV": 3.5, "density_g_per_cm3": 2.23, "volume_Å3_per_atom": 23.04, "magnetic_order": "none", "dimensions_of_bonding": 2, "is_polar": true, "nearest_neighbours_Å": {"Sr–H": 2.34, "K–H": 2.68, "Rb–H": 2.73}, "neighbours": {"Rb": "9 H (1 at 2.73, 4 at 3.23 and 4 at 3.33 Å)", "K": "5 H (1 at 2.68 and 4 at 3.18 Å)", "Sr": "6 H (4 at 2.34, 1 at 2.43 and 1 at 2.47 Å) [SrH₆ octahedron]", "H1": "1 Sr at 2.47 Å, 1 K at 2.68 Å and 4 Rb at 3.33 Å", "H2": "1 Sr at 2.43 Å and 1 Rb at 2.73 Å", "H3": "2 Sr at 2.34 Å (178° apart), 2 K at 3.18 Å and 2 Rb at 3.23 Å"}, "shortest_distances_of_other_pairs_Å": {"Rb–Sr": 3.97, "K–Sr": 3.97}, "lowest_mixture_of_other_formulas": [{"formula": "SrH2", "space_group": "Pnma", "share_of_atoms": 0.429, "formation_energy_eV_per_atom": -0.687, "structure_is_from": "the Materials Project"}, {"formula": "KH", "space_group": "Fm-3m", "share_of_atoms": 0.286, "formation_energy_eV_per_atom": -0.309, "structure_is_from": "the Materials Project"}, {"formula": "RbH", "space_group": "Fm-3m", "share_of_atoms": 0.286, "formation_energy_eV_per_atom": -0.279, "structure_is_from": "the Materials Project"}], "energy_above_that_mixture_meV_per_atom": 78}, "notes_on_the_results": {"notes": ["Through its 6 H, Sr shares corners with 4 Sr (Sr–H–Sr 178°). That count leaves out Rb and K.", "The strongest bonds, judged by their lengths, form layers, and the shortest contact between those is K–H at 3.18 Å. Between atoms other than H it is Rb–Sr at 3.97 Å.", "No moments survive from a start with parallel spins.", "The band gap is indirect, from a point near k = (0.29, 0.29, 0) to the zone-boundary point k = (0.5, 0.5, 0). The least direct gap lies at the zone-boundary point k = (0.5, 0, 0.5). Here k is in the reciprocal axes of the conventional cell."]}, "run_times": {"relaxation_and_ground_state": ["The learned potential PET-MAD, first guess at the structure, which DFT may not use (7 atoms): 11 s on 4 vCPUs (AMD EPYC).", "r²SCAN+rVV10 single point, 2 runs (7 atoms): 10 s (75 k-points, spin-polarised) and 12 s (243 k-points) on 4 vCPUs (Intel Xeon).", "r²SCAN+rVV10 relaxation (7 atoms, 75 k-points, 5 steps): 13 s on 4 vCPUs (Intel Xeon).", "r²SCAN+rVV10 single point with band energies, 2 runs (7 atoms, 75 k-points): 9 s (bands at 36 k-points) and 10 s (bands at 56 k-points) on 4 vCPUs (Intel Xeon).", "Together these used 4.3 vCPU-minutes."]}}